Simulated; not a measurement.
{"formula": "V8C7", "space_group": "P4_332", "property": "dilute substitutional solute", "of": {"solute": "Cu"}, "method": {"name": "r²SCAN supercell, relaxed in a fixed cell and corrected for its strain", "program": "dft", "known_error": "In pure non-magnetic metals, plain r²SCAN missed 22 measured heats of solution by 0.13 eV on average and up to 0.5, 32 changes of volume by 0.6 Å³ and up to 3.8, with transition metals' the worst, and 18 bindings with a vacancy by 0.07 eV and up to 0.2, and all three heats at saturation were 0.3 to 0.7 eV too high; no compound was checked."}, "notes": ["One atom of Cu took the place of one of V or C in a supercell of 60 atoms that repeats every 8.3 Å, and the atoms were relaxed in the fixed cell. Each of five unlike sites was calculated.", "An element's sites are numbered in the order in which the structure lists them."], "structure": {"cell": {"a": 8.3}, "sites": [["V", "8c", 0.3783, 0.3783, 0.3783], ["V", "24e", 0.1051, 0.1312, 0.8779], ["C", "4a", 0.125, 0.125, 0.125], ["C", "12d", 0.125, 0.3742, 0.8758], ["C", "12d", 0.125, 0.6293, 0.6207]], "relaxed_in": "r²SCAN", "starting_structure": "a calculated one from the Materials Project"}, "values": {"replaces": "V", "site": ["V", "24e", 0.1051, 0.1312, 0.8779], "heat_of_solution_from_its_element_eV": 2.67, "chemical_potential_of_the_replaced_atom_for_that_heat_from_its_element_eV": -1.21, "heat_of_solution_at_saturation_eV": 2.67, "change_of_volume_Å3_per_solute_atom": 0.3}, "ground_state": {"method": "r²SCAN", "program": "dft", "energy_above_hull_meV_per_atom": 3, "magnetic_order": "none"}, "notes_on_the_results": {"notes": ["Its heat of solution on V2 is 2.67 eV, counted from fcc Cu (space group Fm-3m). That is for the growth of the host that favours the solute most, with a chemical potential, counted from the element at 0 K, of −1.21 eV for V, in equilibrium with elemental C and solid V₆C₅ from the Materials Project. The heat would be 3.07 eV on V1, 3.98 eV on C3, 4.16 eV on C2 and 4.34 eV on C1, in the growth that favours each. None of the compounds of Cu that were calculated would form first in that growth, so the heat at saturation is the same. The higher the heat at saturation, the less dissolves.", "With the Cu on V2, relaxing moves the nearest atoms: 5 C by 0.03 Å outwards on average. The Cu ends 0.24 Å off the site, and as nearest neighbours has 5 C at 2.06 to 2.17 Å. By the cell's stress and the host's bulk modulus, each atom of Cu would swell the crystal by 0.3 Å³, or 4% of a mean atom's volume. The Cu has next to no moment.", "On V1 the Cu would change the volume by +1.8 Å³, and has 6 C at 2.10 to 2.16 Å. On C3 it would change the volume by +6.7 Å³, and has 6 V at 2.23 to 2.31 Å. On C2 it would change the volume by +8.3 Å³, and has 6 V at 2.20 to 2.27 Å. On C1 it would change the volume by +8.5 Å³, and has 6 V at 2.24 Å.", "No site between the atoms was calculated. Each cell was relaxed again after the Cu had been pushed 0.3 Å off its place, so that no symmetry could hold it. That gained no more than 0.02 eV. A lower form may still have been missed. Zero-point motion and the entropy of vibrations are left out."]}, "run_times": {"this_property": ["Choice of a supercell: 2 s on 16 vCPUs (AMD EPYC).", "r²SCAN single point (60 atoms, 256 k-points): 39 s on 16 vCPUs (AMD EPYC).", "r²SCAN single point, 12 runs (60 atoms): from 21 s (32 k-points, spin-polarised) to 3.3 min (256 k-points) on 16 vCPUs (AMD EPYC), summing to 13 min.", "r²SCAN relaxation in a fixed cell, 15 runs (60 atoms, 32 k-points): from 18 s (4 steps) to 69 s (5 steps) on 16 vCPUs (AMD EPYC), summing to 10 min.", "Together these used 6.4 vCPU-hours.", "Its runs, timed or not, include those on the perfect crystal, but not any shared ones behind its elements' energies and its competing phases."]}}